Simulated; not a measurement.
{"formula": "Na2YPuO6", "space_group": "R3", "property": "refractive index and optical absorption", "method": {"name": "r²SCAN by independent particles, moved to HSE06's gap, without excitons, local fields, phonons or spin–orbit coupling", "program": "dft", "known_error": "We have no test on magnets, and in our tests on 54 other crystals with direct gaps over 1.2 eV, it missed the refractive index measured below the gap by 3% on average."}, "notes": ["In a magnet one shift for all transitions is crude, and those within an ion's own shell, which colour many such crystals, are missing. With Pu, spin–orbit coupling could lower the edge by anything from almost nothing to about 1.2 eV, and no value from this spectrum is corrected for that. If p, d or f levels of Pu form a band edge, spin–orbit coupling mixes them, which can brighten a weak or forbidden transition, though not one that parity forbids. r²SCAN misplaces the f levels of Pu, so the transitions from or to them are unreliable.", "Spin–orbit coupling, which is left out, splits a partly filled f shell, and may change the gap and this spectrum markedly.", "The onsets share the error of HSE06's gap. We have no test on such magnets, and in our tests on four magnetic dioxides of actinides HSE06 missed the measured gap by 0.3 eV on average.", "The remaining notes are on the crystal's structure and ground state.", "A partly filled 5f shell has several states in r²SCAN, and a calculation can end in one that is up to 0.1 eV per atom above the lowest, with another gap and another ranking of the magnetic orders.", "r²SCAN puts the filled 5f levels of plutonium too high and the empty ones too low, so the real gap may be much wider than r²SCAN's, as it was by 1.5 to 2 eV in our tests of three dioxides.", "With spin–orbit coupling a gap in r²SCAN is usually too narrow, so it needn't be nearer the real one than the gap without.", "r²SCAN can choose the wrong magnetic order, or give one to a crystal that really has none."], "caution": "The crystal's structure or ground state is in some doubt; see the notes after the results.", "structure": {"cell": {"a": 5.742, "c": 14.467}, "sites": [["Na", "3a", 0, 0, 0], ["Na", "3a", 0, 0, 0.4989], ["Y", "3a", 0, 0, 0.2314], ["Pu", "3a", 0, 0, 0.7287], ["O", "9b", 0.0165, 0.4138, 0.4718], ["O", "9b", 0.0842, 0.7221, 0.3137]], "relaxed_in": "r²SCAN", "starting_structure": "a calculated one from the Alexandria database"}, "values": {"refractive_index_at_long_wavelengths": 2.12, "electronic_permittivity": 4.51, "refractive_index_at_589_nm": 2.25, "refractive_index_at_589_nm_by_polarisation": {"across c": 2.24, "along c": 2.25}, "birefringence_at_long_wavelengths": 0.0, "birefringence_at_589_nm": 0.001, "abbe_number": 11, "onset_of_direct_absorption_at_1_per_μm_eV": 3.34, "onset_above_band_gap_eV": 0.06, "onset_of_direct_absorption_at_10_per_μm_eV": 3.41, "direct_absorption_at_589_nm_per_μm": 0, "efficiency_of_an_ideal_solar_cell_0.5_μm_thick_by_direct_absorption_percent": 2.0}, "ground_state": {"method": "r²SCAN", "program": "dft", "energy_above_hull_meV_per_atom": 33, "magnetic_order": "antiferromagnetic"}, "notes_on_the_results": {"notes": ["Every transition is moved up by 1.13 eV, which makes the least direct gap 3.34 eV, as in HSE06. The band gap in HSE06 is 3.28 eV, and without phonons nothing is absorbed between the two.", "The transition across r²SCAN's least direct gap is weak: its Kane energy 2|p|²/m is 0.03 eV, as a mean over polarisations (0.03 across c and 0.02 along c). The first transition at that point whose mean Kane energy is 1 eV or more lies 2.79 eV higher. But absorption is strong just above that gap, so the transition across the least direct gap doesn't describe the edge.", "The polarisations' onsets lie close together: their spread, from where one reaches 1 per μm to where all do, is 0.01 eV.", "Up to 10 eV, the mean ε₂, smoothed by 0.1 eV, has peaks of 5.9 at 3.8 eV, 6.0 at 6.3 eV, 5.0 at 7.6 eV and 5.3 at 8.6 eV.", "The remaining notes are on the crystal's structure and ground state.", "The ground state's moments on plutonium are the spins alone, without the orbital moments that spin–orbit coupling brings. The real moments on plutonium, and their order, may be quite different, or they may vanish."]}, "run_times": {"this_property": ["HSE06 single point with band energies, 2 runs (20 atoms, 32 k-points, bands at 2 k-points, spin-polarised): 2.1 to 2.5 min each on 16 vCPUs (AMD EPYC).", "PBEsol+U single point, 2 runs (20 atoms, 16 k-points, spin-polarised): 22 to 27 s each on 4 vCPUs (Intel Xeon).", "PBEsol+U search for the lowest filling of the orbitals (20 atoms, 16 k-points, spin-polarised, light settings): 50 s on 4 vCPUs (Intel Xeon).", "r²SCAN single point with independent-particle optics, 2 runs (20 atoms, 196 k-points, spin-polarised): 62 s (1 k-point for the optics, 63 empty bands) and 13 min (94 empty bands, k·p interpolation between the k-points) on 16 vCPUs.", "Together these used 5.0 vCPU-hours."]}}